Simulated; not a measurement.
{"material": "amorphous SiO₂/largely crystalline HfO₂ with an oxide layer of 75% Nb and 25% Ge", "family": "dipole layers between amorphous silica and largely crystalline hafnia", "design": {"dopant": "Ge", "codopant": "Nb", "share": 75}, "added_cations_1e14_per_cm2": {"Ge": 1.81, "Nb": 5.44}, "method": "Learned potentials made this structure. NEP89 quenched the two films, and PET-MAD relaxed them, and then, with every mass set to 25 u, melted the middle of the stack at 5000 K, held it at 3200 K for 4.5 ps, cooled it to 1400 K in 9 ps and then to 100 K, and relaxed it. r²SCAN at 500 eV (PAW, Γ point, dipole correction) then relaxed it for up to 12 steps, towards 0.12 eV/Å. Atoms tagged 0 stayed where the potentials put them, and those tagged 2 moved as one body. The undoped stacks' and crystalline oxides' values were calculated beforehand in the DFT code, with the same PAW files. A threshold shift is the vacuum step of a blank, which is the same stack with a layer of HfO₂, less this stack's.", "check_against_measurements": "This method missed its check: for six elements, differences between mean shifts were 0.32 V off, where 0.25 was allowed and predicting no change gives 0.44. That supports a large change's direction, and not its size. The other quantities are unchecked. No measured shift was compared for Ge. No measured shift was compared for Nb.", "limits": "There is no silicon channel, gate metal or fixed charge, and the layer was put at the interface by hand. The potentials have no explicit long-range electrostatics. PET-MAD's energies favour large dipoles more than r²SCAN's do, so it probably exaggerates differences between layers. The slab's free faces can set its gap. The melt's height is fixed by an assumed volume for each oxide, which the added thickness mostly repeats.", "note": "This is one small glass. Its step scatters from glass to glass by 0.6 to 1.2 V, depending on the layer, so only the mean of many is a prediction. A state's shares are as the DFT code divides it among the atoms, and another division would give other shares.", "zero_of_the_shifts": "The blank only adds HfO₂ to HfO₂, which should shift nothing, yet its vacuum step lies 0.26 ± 0.05 V from that of the stack with no layer, for an unknown cause. So the zero of these shifts is unsure by about that much, and those from the blank were mostly more negative than the measured ones. This layer's mean shift is negative from the blank and positive from the stack with no layer, so the calculation doesn't show which way it moves a threshold.", "threshold_shift_of_all_cells_V": {"mean": -0.16, "standard_error": 0.061, "cells": 126, "mean_from_the_stack_with_no_layer": 0.1}, "r2SCAN": {"vacuum_step_hafnia_less_silica_eV": -0.186, "slab_gap_eV": 2.943, "highest_filled_state_shares": {"Si": 0.0, "O": 0.95, "Hf": 0.05, "Nb": 0.0, "Ge": 0.0}, "lowest_empty_state_shares": {"Si": 0.01, "O": 0.32, "Hf": 0.02, "Nb": 0.65, "Ge": 0.0}, "threshold_shift_V": -0.211, "largest_force_left_eV_per_angstrom": 0.111, "dopants": {"Ge": {"effective_coordination_number": 3.97, "oxygen_bond_angstrom": 1.758, "share_of_its_oxygens_on_Si": 0.12, "share_of_its_oxygens_on_Hf": 0.38}, "Nb": {"effective_coordination_number": 4.85, "oxygen_bond_angstrom": 1.937, "share_of_its_oxygens_on_Si": 0.23, "share_of_its_oxygens_on_Hf": 0.54}}, "Si_O_Si_bridges": 42, "oxygens_on_one_Si": 13, "O_O_bonds": 0}, "structure_from_the_learned_potentials": {"cell_angstrom": [10.5, 10.5, 31.0], "elements": "Si O O Si Si Si Si O O Si Si O Si O O O O O O Si O O Si O O O O Si O Si O Si O O O O O O Si O O O Si O Si O Si Si O Si O Si Si O O Si O O O O O O O Si O Si O O O O O O O O O O Hf O O O O O O Hf Hf O Hf Hf Hf Hf O Hf O O Hf Hf Hf O O O O O O Hf Hf O O O O O O O Hf O O Hf O O O O O Hf O Hf O O O O O O O Hf O Hf O Hf Hf O O O Hf O Hf Hf O Nb O O O O O Nb O O O O Ge Ge Nb O O O Nb O Nb O O O Nb O O", "tags": "111001111100101010001101100110101000101010111000011100101001101101110101111211211211111112111211211121221121112122111221211122121221121121112211111111111111111111111111111", "positions_angstrom": [[8.816, 4.574, 11.891], [4.206, 4.752, 10.798], [0.184, 2.22, 16.123], [3.596, 3.694, 6.77], [5.059, 10.08, 8.589], [7.11, 8.808, 13.585], [3.186, 8.933, 10.872], [6.967, 1.964, 13.523], [8.036, 3.606, 10.877], [0.162, 9.156, 10.697], [6.963, 6.134, 8.357], [6.933, 4.547, 8.647], [8.223, 2.76, 14.092], [4.485, 0.013, 5.379], [1.342, 3.9, 14.522], [4.47, 0.942, 7.893], [5.049, 1.041, 15.139], [0.477, 1.61, 8.036], [4.698, 9.013, 7.442], [1.615, 8.083, 7.228], [3.779, 7.494, 11.38], [10.225, 5.779, 9.48], [4.222, 6.594, 6.722], [7.189, 8.393, 11.939], [3.198, 5.676, 13.152], [10.227, 4.294, 7.379], [6.672, 10.283, 8.756], [5.676, 1.009, 13.635], [0.959, 7.299, 14.106], [5.058, 1.201, 6.376], [8.385, 4.213, 13.412], [3.952, 9.093, 5.978], [10.224, 10.498, 9.896], [4.401, 7.62, 5.442], [2.312, 8.982, 6.019], [0.42, 6.954, 7.156], [1.68, 8.621, 10.327], [8.428, 6.353, 7.654], [4.281, 3.373, 9.874], [5.656, 6.439, 7.465], [0.359, 9.544, 12.243], [4.059, 3.789, 8.317], [3.238, 1.333, 11.841], [3.34, 2.157, 10.44], [7.205, 3.254, 9.558], [4.502, 2.638, 5.925], [7.608, 0.792, 7.857], [0.862, 3.185, 7.854], [8.03, 2.126, 8.728], [8.012, 7.465, 10.948], [8.559, 6.646, 15.828], [0.736, 4.85, 10.331], [9.959, 5.845, 7.895], [2.048, 3.235, 6.753], [7.275, 9.45, 15.267], [10.395, 0.1, 8.29], [7.038, 7.059, 9.691], [1.39, 3.783, 9.28], [3.802, 5.15, 6.121], [4.296, 9.55, 9.872], [4.557, 1.68, 12.692], [8.996, 0.065, 7.428], [9.431, 8.138, 10.473], [3.336, 5.927, 11.528], [0.916, 9.347, 8.029], [1.442, 4.201, 19.439], [5.758, 2.719, 10.014], [3.045, 10.215, 11.873], [6.688, 1.162, 6.541], [1.86, 5.81, 10.921], [2.917, 7.122, 7.637], [6.025, 10.014, 13.218], [3.71, 10.487, 21.447], [9.084, 10.013, 20.737], [1.331, 8.583, 20.795], [6.822, 0.347, 25.621], [8.386, 4.399, 20.062], [6.034, 5.2, 16.15], [8.752, 6.123, 23.981], [6.762, 3.928, 21.245], [7.468, 6.252, 20.082], [10.016, 4.083, 23.24], [5.376, 4.413, 19.07], [4.617, 2.502, 19.48], [7.226, 9.46, 17.157], [6.073, 1.424, 20.407], [9.074, 2.401, 17.261], [5.67, 5.631, 20.919], [0.152, 2.452, 22.189], [5.349, 5.923, 24.49], [0.978, 7.832, 17.818], [5.763, 2.293, 22.567], [6.772, 9.598, 19.381], [3.662, 9.515, 24.449], [5.139, 9.195, 20.724], [10.378, 5.991, 22.683], [7.688, 7.701, 23.275], [3.669, 5.364, 20.953], [4.875, 2.656, 17.331], [2.596, 1.958, 15.872], [6.734, 4.925, 25.464], [3.615, 7.884, 22.038], [0.454, 7.624, 23.745], [5.582, 9.966, 24.43], [2.037, 10.314, 19.981], [5.031, 7.355, 20.0], [7.496, 2.79, 23.531], [6.253, 6.227, 22.737], [1.525, 3.475, 20.888], [0.75, 0.122, 18.446], [2.074, 2.586, 23.366], [9.918, 5.142, 20.929], [2.826, 0.658, 23.193], [6.147, 7.994, 24.601], [3.445, 1.047, 18.77], [8.181, 8.204, 20.116], [6.762, 8.521, 21.655], [6.467, 0.379, 22.813], [4.708, 4.21, 23.467], [5.194, 10.004, 17.247], [3.595, 6.655, 24.993], [2.978, 4.138, 22.475], [9.115, 2.362, 20.887], [7.972, 0.991, 19.877], [8.63, 9.381, 23.892], [9.974, 0.915, 23.336], [10.223, 9.13, 16.01], [8.986, 2.51, 25.57], [8.379, 0.608, 17.832], [1.922, 5.749, 22.958], [4.542, 1.401, 24.017], [1.553, 3.634, 16.65], [8.066, 2.904, 15.696], [8.264, 1.039, 24.451], [3.403, 8.874, 19.154], [10.315, 9.442, 22.552], [8.388, 4.166, 24.666], [9.267, 7.658, 21.806], [1.194, 0.778, 21.483], [4.094, 2.723, 21.381], [2.545, 7.782, 23.748], [1.54, 9.713, 23.497], [4.044, 8.268, 17.222], [2.806, 7.13, 20.224], [6.063, 7.684, 16.941], [9.882, 6.729, 17.213], [8.829, 8.753, 13.675], [9.188, 5.464, 18.245], [6.426, 7.343, 14.097], [2.693, 9.772, 16.631], [0.789, 5.591, 16.332], [2.238, 5.998, 14.736], [10.398, 4.276, 11.6], [2.771, 3.763, 18.479], [7.889, 2.902, 18.766], [3.828, 6.363, 17.999], [6.818, 6.704, 15.645], [0.989, 9.474, 17.173], [4.628, 4.81, 17.337], [0.313, 3.494, 18.406], [3.268, 4.637, 15.974], [8.658, 8.18, 18.12], [0.918, 2.018, 14.152], [1.926, 1.957, 12.575], [4.003, 1.059, 16.686], [1.466, 5.8, 19.512], [8.439, 6.104, 11.716], [9.606, 1.977, 13.657], [0.086, 9.017, 14.027], [1.074, 0.15, 14.461], [3.288, 7.271, 15.548]]}, "structure_after_r2SCAN": {"cell_angstrom": [10.5, 10.5, 31.0], "elements": "Si O O Si Si Si Si O O Si Si O Si O O O O O O Si O O Si O O O O Si O Si O Si O O O O O O Si O O O Si O Si O Si Si O Si O Si Si O O Si O O O O O O O Si O Si O O O O O O O O O O Hf O O O O O O Hf Hf O Hf Hf Hf Hf O Hf O O Hf Hf Hf O O O O O O Hf Hf O O O O O O O Hf O O Hf O O O O O Hf O Hf O O O O O O O Hf O Hf O Hf Hf O O O Hf O Hf Hf O Nb O O O O O Nb O O O O Ge Ge Nb O O O Nb O Nb O O O Nb O O", "tags": "111001111100101010001101100110101000101010111000011100101001101101110101111211211211111112111211211121221121112122111221211122121221121121112211111111111111111111111111111", "positions_angstrom": [[8.815, 4.491, 11.908], [4.214, 4.769, 10.797], [0.264, 2.222, 16.263], [3.596, 3.694, 6.77], [5.059, 10.08, 8.589], [7.177, 8.66, 13.722], [3.184, 8.939, 10.89], [7.163, 1.713, 13.647], [8.006, 3.562, 10.886], [0.144, 9.161, 10.753], [6.963, 6.134, 8.357], [6.933, 4.547, 8.647], [8.344, 2.655, 14.169], [4.485, 0.013, 5.379], [1.468, 3.915, 14.669], [4.47, 0.942, 7.893], [5.07, 1.016, 15.189], [0.477, 1.61, 8.036], [4.698, 9.013, 7.442], [1.615, 8.083, 7.228], [3.757, 7.488, 11.392], [10.242, 5.781, 9.481], [4.222, 6.594, 6.722], [7.23, 8.286, 12.058], [3.258, 5.656, 13.193], [10.227, 4.294, 7.379], [6.672, 10.283, 8.756], [5.786, 0.876, 13.725], [1.061, 7.217, 14.163], [5.058, 1.201, 6.376], [8.397, 4.082, 13.419], [3.952, 9.093, 5.978], [10.218, 10.481, 9.9], [4.401, 7.62, 5.442], [2.312, 8.982, 6.019], [0.42, 6.954, 7.156], [1.665, 8.642, 10.367], [8.428, 6.353, 7.654], [4.275, 3.383, 9.885], [5.656, 6.439, 7.465], [0.334, 9.528, 12.311], [4.059, 3.789, 8.317], [3.372, 1.324, 11.919], [3.358, 2.183, 10.53], [7.194, 3.247, 9.552], [4.502, 2.638, 5.925], [7.608, 0.792, 7.857], [0.862, 3.185, 7.854], [8.03, 2.126, 8.728], [8.028, 7.403, 11.002], [8.639, 6.554, 15.994], [0.73, 4.835, 10.342], [9.959, 5.845, 7.895], [2.048, 3.235, 6.753], [7.394, 9.316, 15.399], [10.395, 0.1, 8.29], [7.06, 7.026, 9.723], [1.39, 3.783, 9.28], [3.802, 5.15, 6.121], [4.283, 9.543, 9.864], [4.786, 1.549, 12.652], [8.996, 0.065, 7.428], [9.426, 8.122, 10.53], [3.336, 5.918, 11.565], [0.916, 9.347, 8.029], [1.506, 4.16, 19.6], [5.744, 2.71, 9.986], [3.077, 10.22, 11.895], [6.688, 1.162, 6.541], [1.849, 5.77, 10.989], [2.917, 7.122, 7.637], [6.05, 9.84, 13.408], [3.769, 10.451, 21.57], [9.14, 9.976, 20.874], [1.407, 8.538, 20.949], [6.887, 0.316, 25.772], [8.471, 4.366, 20.206], [6.127, 5.123, 16.34], [8.817, 6.093, 24.132], [6.853, 3.891, 21.404], [7.531, 6.209, 20.231], [10.081, 4.052, 23.391], [5.431, 4.313, 19.242], [4.642, 2.416, 19.64], [7.3, 9.398, 17.29], [6.151, 1.39, 20.528], [9.122, 2.346, 17.356], [5.748, 5.576, 21.081], [0.212, 2.417, 22.342], [5.414, 5.893, 24.642], [1.06, 7.798, 17.97], [5.836, 2.267, 22.717], [6.826, 9.536, 19.501], [3.727, 9.484, 24.6], [5.204, 9.137, 20.872], [10.442, 5.96, 22.847], [7.753, 7.671, 23.426], [3.742, 5.324, 21.117], [4.927, 2.568, 17.47], [2.633, 1.894, 15.968], [6.799, 4.894, 25.616], [3.693, 7.854, 22.194], [0.519, 7.594, 23.896], [5.647, 9.935, 24.582], [2.098, 10.262, 20.121], [5.098, 7.3, 20.158], [7.561, 2.759, 23.682], [6.322, 6.195, 22.888], [1.593, 3.435, 21.045], [0.818, 0.064, 18.555], [2.139, 2.556, 23.517], [9.99, 5.096, 21.091], [2.891, 0.628, 23.344], [6.212, 7.964, 24.752], [3.488, 0.974, 18.881], [8.252, 8.164, 20.257], [6.835, 8.486, 21.795], [6.532, 0.348, 22.965], [4.773, 4.18, 23.619], [5.256, 9.956, 17.317], [3.66, 6.624, 25.144], [3.044, 4.107, 22.64], [9.174, 2.317, 21.033], [8.048, 0.96, 19.999], [8.695, 9.35, 24.043], [10.039, 0.884, 23.487], [10.34, 9.035, 16.084], [9.052, 2.48, 25.721], [8.422, 0.561, 17.932], [1.988, 5.719, 23.11], [4.607, 1.37, 24.168], [1.621, 3.626, 16.817], [8.151, 2.848, 15.768], [8.329, 1.009, 24.603], [3.466, 8.817, 19.28], [10.38, 9.41, 22.71], [8.453, 4.136, 24.817], [9.33, 7.618, 21.956], [1.257, 0.747, 21.618], [4.158, 2.683, 21.54], [2.61, 7.752, 23.9], [1.606, 9.683, 23.648], [4.104, 8.186, 17.344], [2.884, 7.079, 20.379], [6.134, 7.62, 17.087], [9.98, 6.694, 17.358], [8.905, 8.551, 13.794], [9.297, 5.47, 18.439], [6.509, 7.2, 14.244], [2.773, 9.708, 16.74], [0.871, 5.556, 16.485], [2.314, 5.879, 14.816], [10.389, 4.202, 11.576], [2.836, 3.705, 18.643], [7.997, 2.869, 18.884], [3.921, 6.297, 18.151], [6.902, 6.62, 15.816], [1.07, 9.421, 17.277], [4.706, 4.734, 17.506], [0.378, 3.47, 18.565], [3.361, 4.56, 16.135], [8.74, 8.154, 18.255], [1.098, 1.934, 14.344], [2.182, 1.973, 12.816], [4.071, 0.99, 16.786], [1.547, 5.756, 19.66], [8.467, 6.03, 11.74], [9.792, 1.971, 13.801], [0.154, 8.9, 14.093], [1.148, 0.061, 14.536], [3.341, 7.152, 15.7]]}, "run_times": ["melt and quench of 2 cells with the learned potential PET-MAD, 64 runs (171 atoms): 3,231 to 6,951 s each on 4 vCPUs (AMD EPYC).", "r²SCAN relaxation, 127 runs (171 atoms): 97 to 907 s each on 16 vCPUs (AMD EPYC, Intel Xeon).", "HSE06 single point, 4 runs (171 atoms): 388 to 1,281 s each on 16 vCPUs (AMD EPYC, Intel Xeon)."]}